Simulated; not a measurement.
{"step": "SiH4* + Cl* → SiH3* + HCl*", "face": "HfSi(210)", "about": "Part of a network of reactions for the thermal atomic layer deposition of HfSi on itself. The slab was cut from the crystal at rev-vdW-DF2's lattice (a = 6.878, b = 3.778, c = 5.234 Å), and is 6.0 Å thick, with its lowest 42% of atoms held and Si outermost. In rev-vdW-DF2 it had the lowest surface energy of 39 endings of 9 low-index faces that aren't polar, each in its smallest cell, at chemical potentials midway between those of the film's equilibria with its two neighbouring solids. In rev-vdW-DF2's tests of this slab with Cl, CO and an adatom, a finer k-mesh than the energies' moved an energy of adsorption by up to 0.004 eV (0.2%), a wider cell (where the site was the same) by 0.009 eV (0.5%), and more held layers by 0.07 eV (4.1%), where the percentages are of those energies' mean size.", "method": "Plane-wave PAW DFT in our DFT code. rev-vdW-DF2 made the structures and vibrations, from starts that learned potentials proposed, and r²SCAN+rVV10, optB88-vdW and RPBE are single points on those structures. optB88-vdW is close kin to rev-vdW-DF2, so their agreement shows little, and RPBE has no dispersion, so it binds large fragments too weakly. A star marks what is adsorbed. Each fragment is alone in its cell on a clean face, where a film that grows is crowded and rough. Energies are electronic, with no zero-point energy unless they say so. The slab is Hf24Si24, with its lowest 20 atoms held, in a cell of 1.07 nm² by 22.5 Å, with a dipole correction. Its k-mesh is 2×2 shifted for structures and 3×3 for energies, which are extrapolated from a Gaussian smearing of 0.2 eV. Each energy had a search for lower electronic states. rev-vdW-DF2's also tested for a magnet, and the other methods have spin only where it found one. Wavenumbers are with the slab held still, so by the reduced mass the stretch of a bond to one of its atoms is too low, by up to about half where that atom is much the lighter. Reactants and products are each at their lowest found, and apart, from runs that aren't among those timed here. For a metal complex that any cycle doses, a whole silane, H2, O2, O3 and N2O, that is only among the forms in which it lands from the gas. Atoms count as bonded within 1.22 times the sum of their covalent radii plus 0.1 Å, and hollows of different stacking aren't told apart.", "search": "The learned potential PET-MAD began 36 scans and 80 guesses with the bonds half made, and refined the lowest. Another learned potential climbed from 32 copies of the lowest tops. DFT tried 2 of the lowest paths, and a lower one may exist. Moves between sites and conformers are taken to be faster than the step. One calculator jumped between all these structures, which is the likely cause of any warning on its trajectory's energy.", "known_errors": ["Against 15 barriers of small molecules on Ru, Rh, Ir and NiAl, derived from measurements (three are those of functionals that match molecular beams, one of them RPBE), the mean absolute error was 0.41 eV (46% of the mean size) in rev-vdW-DF2, 0.50 (55%) in r²SCAN+rVV10, 0.35 (39%) in optB88-vdW and 0.16 (18%) in RPBE. On average rev-vdW-DF2 put the 7 from the gas 0.56 eV (77%) too low, the 5 splittings on the surface 0.29 eV (31%) too low and the 3 recombinations 0.28 eV (22%) too high. In rev-vdW-DF2, 29 differences between them of over 0.2 eV (0.87 on average) were 58% off, and 86% had the right sign. So rev-vdW-DF2 missed our pass mark (0.2 eV and 25%, with differences under 50% off and 85% right in sign). RPBE met it. Trends between faces are barely tested. No measured case had a halogen, a precursor or a large ligand, or was on Mo or a silicide.", "A random 162 steps were searched again on PET-MAD alone, about three times as hard and from another seed. In rev-vdW-DF2 its top was over 0.1 eV lower (about 14% of a typical barrier) in 24, and that much higher in 11. Only 10 of the lower ones were converged saddles that lead to the products, and those were at most 0.5 eV lower.", "As a test of the program alone, VASP made r²SCAN+rVV10 single points on the same structures for 1099 steps of smaller fragments without spin. Its barriers differed from our DFT code's by a mean 0.004 eV (0.6% of their mean size), and by at most 0.03."], "outcome": "On the lowest proposed path DFT couldn't converge this step's saddle, so the barrier is only an estimate, which may be too high or too low. The top is no stationary point: DFT relaxed it with its reacting coordinates held where PET-MAD's path was highest, and with springs on any other bond within the adsorbate that was about to part. ", "in_rev-vdW-DF2": {"apart": {"SiH4*": "Si to 2 Hf; H to 1 Hf (×2)", "Cl*": "Cl to 1 Hf", "SiH3*": "Si to 2 Hf and 1 Si; H to 1 Hf (×2)"}, "at_the_top": {"bonds_to_the_slab_Å": {"Si1–Hf(s)": [2.8, 2.87], "H2–Hf(s)": [2.06], "Cl6–Hf(s)": [2.99]}, "own_bonds_Å": {"Si1–H2": 1.6, "Si1–H4": 1.5, "Si1–H5": 1.5, "H3–Cl6": 1.4}, "bader_charge_e": -0.68, "bader_charges_e": {"Si1": 1.48, "H2": -0.67, "H3": 0.21, "H4": -0.64, "H5": -0.65, "Cl6": -0.42}, "work_function_eV": {"clean": 4.4, "with_it": 4.7}, "d_band_centre_of_the_bonded_atoms_when_clean_eV": 1.45, "largest_move_of_a_slab_atom_Å": 0.16, "wavenumbers_cm-1": "64 67 87 98 139 242 281 359 440 450 559 770 920 1181 1598 1609 2067 2086"}}, "notes": ["HCl* has no energy, as it relaxed to Cl* + H*."], "run_times": ["a search for a fragment's poses with the learned potential PET-MAD (53 atoms): 121 s on 16 vCPUs (Intel Xeon).", "a search for a step's saddles with the learned potential PET-MAD (54 atoms): 1,716 s on 16 vCPUs (AMD EPYC).", "rev-vdW-DF2 search for a saddle and its ends in our DFT code, with the learned potential PET-MAD choosing the steps (54 atoms): 3,111 s on 16 vCPUs (Intel Xeon).", "rev-vdW-DF2 relaxation of a slab in our DFT code (48 atoms): 69 s on 16 vCPUs (Intel Xeon).", "rev-vdW-DF2 single point on a slab in our DFT code, with a search for lower electronic states, 3 runs (48 to 54 atoms): 25 to 248 s each on 16 vCPUs (AMD EPYC, Intel Xeon).", "r²SCAN+rVV10 single point on a slab in our DFT code, with a search for lower electronic states, 2 runs (48 to 54 atoms): 90 to 111 s each on 16 vCPUs (AMD EPYC).", "optB88-vdW single point on a slab in our DFT code, with a search for lower electronic states, 2 runs (48 to 54 atoms): 37 to 50 s each on 16 vCPUs (AMD EPYC).", "RPBE single point on a slab in our DFT code, with a search for lower electronic states, 2 runs (48 to 54 atoms): 24 to 27 s each on 16 vCPUs (AMD EPYC).", "searches for saddles and their ends with a learned potential, and not DFT (54 atoms): 23 s on one shared H100.", "rev-vdW-DF2 force constants of an adsorbate by finite differences in our DFT code (54 atoms): 336 s on 16 vCPUs (AMD EPYC)."]}